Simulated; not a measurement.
{"formula": "C15H18N4", "space_group": "P-1", "property": "Bader charges", "method": {"name": "r²SCAN+rVV10, with Bader's analysis of the density", "program": "our DFT code", "known_error": "In our tests on over 100 crystals, our DFT code's and VASP's mean charges of an element differed by 0.01 e in the median, and by about 0.3 e at most, in perchlorates, where our DFT code's match a calculation with all the electrons."}, "notes": ["Sites are numbered by element in the order of the structure's list, and are given only where an element's atoms differ by 0.05 e or more.", "A Bader charge is not an oxidation state: in a salt it's usually smaller, and in an alloy it also counts how the atoms share the space.", "Our own script averages the atoms' charges, and gives any maximum of the density on a bond between two like atoms of a non-metal or metalloid to those atoms.", "The remaining notes are on the crystal's structure and ground state.", "In a crystal of molecules, the gap in r²SCAN+rVV10 was typically 35 to 45% narrower than by G₀W₀ in our tests."], "values": {"mean_charges_e": {"C": 0.09, "H": 0.03, "N": -0.46}, "charges_of_unlike_sites_e": {"C1": 0.03, "C2": 0.03, "C3": 0.04, "C4": 0.03, "C5": 0.03, "C6": -0.03, "C7": 0.36, "C8": 0.01, "C9": -0.01, "C10": 0.97, "C11": -0.02, "C12": 0.02, "C13": -0.03, "C14": -0.01, "C15": -0.03, "H1": -0.01, "H2": 0.0, "H3": 0.06, "H4": -0.01, "H5": 0.0, "H6": -0.01, "H7": -0.01, "H8": 0.0, "H9": -0.01, "H10": 0.01, "H11": 0.0, "H12": 0.09, "H13": 0.05, "H14": 0.01, "H15": 0.07, "H16": 0.09, "H17": 0.08, "H18": 0.06, "N1": -0.1, "N2": -0.95, "N3": -0.09, "N4": -0.7}, "mean_basin_volumes_Å3": {"C": 9.3, "H": 6.7, "N": 13.4}}, "structure": {"cell": {"a": 8.07, "b": 9.413, "c": 9.306, "alpha": 81.61, "beta": 64.45, "gamma": 84.4}, "sites": [["C", "2i", 0.0117, 0.0144, 0.2852], ["C", "2i", 0.0341, 0.0985, 0.7922], ["C", "2i", 0.0936, 0.1469, 0.1686], ["C", "2i", 0.1105, 0.2319, 0.6755], ["C", "2i", 0.1477, 0.3484, 0.754], ["C", "2i", 0.1526, 0.2564, 0.241], ["C", "2i", 0.2285, 0.4783, 0.6412], ["C", "2i", 0.2596, 0.5052, 0.4842], ["C", "2i", 0.3351, 0.6359, 0.387], ["C", "2i", 0.3524, 0.7116, 0.617], ["C", "2i", 0.3657, 0.6616, 0.2249], ["C", "2i", 0.3804, 0.7441, 0.4541], ["C", "2i", 0.4363, 0.7894, 0.135], ["C", "2i", 0.4501, 0.8741, 0.3619], ["C", "2i", 0.4774, 0.8962, 0.2038], ["H", "2i", -0.0053, 0.197, 0.1229], ["H", "2i", 0.0125, 0.2738, 0.6255], ["H", "2i", 0.0205, 0.3816, 0.8531], ["H", "2i", 0.0373, 0.2905, 0.3482], ["H", "2i", 0.0897, 0.871, 0.1042], ["H", "2i", 0.1126, 0.9543, 0.6123], ["H", "2i", 0.1085, 0.9671, 0.3346], ["H", "2i", 0.1338, 0.0523, 0.839], ["H", "2i", 0.2123, 0.1129, 0.0637], ["H", "2i", 0.2049, 0.352, 0.1553], ["H", "2i", 0.2372, 0.2022, 0.5741], ["H", "2i", 0.2252, 0.4248, 0.4303], ["H", "2i", 0.2401, 0.3067, 0.8102], ["H", "2i", 0.261, 0.2108, 0.2769], ["H", "2i", 0.3333, 0.5802, 0.1706], ["H", "2i", 0.4584, 0.8048, 0.0107], ["H", "2i", 0.4827, 0.9572, 0.4134], ["H", "2i", 0.4682, 0.003, 0.8663], ["N", "2i", 0.2685, 0.5795, 0.851], ["N", "2i", 0.2783, 0.5852, 0.7013], ["N", "2i", 0.3354, 0.6984, 0.8536], ["N", "2i", 0.3885, 0.7829, 0.7129]], "relaxed_in": "r²SCAN+rVV10", "starting_structure": "a measured one from the Crystallography Open Database"}, "ground_state": {"method": "r²SCAN+rVV10", "program": "our DFT code", "energy_above_hull_meV_per_atom": 173, "magnetic_order": "none"}, "run_times": {"this_property": ["Our DFT code, r²SCAN+rVV10 single point with Bader charges (74 atoms, 60 k-points): 67 s on 16 vCPUs (Intel Xeon)."]}}